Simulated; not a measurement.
{"formula": "C3H5KN2O5", "space_group": "Pnnm", "property": "orbital make-up of the electronic states", "method": {"name": "r²SCAN+rVV10, with Löwdin's projections of the states", "program": "our DFT code", "known_error": "In our tests on 61 crystals, our DFT code and VASP agreed within 0.05 eV on a centre and 1 point on a share nine times in ten, but another choice of orbitals often changes a share by 10 to 60% of itself, and typically moves a centre by 0.1 eV, or by 0.3 for an early metal's d and 0.7 for a metal's p."}, "notes": ["Our DFT code projects the states on free atoms' orbitals, made orthogonal by Löwdin's method, and our own script averages over energy, so counts and shares are approximate.", "A shell's centre is the mean energy of the middle 80% of its filled states, over all its element's atoms, and its marks are the means around their 10% and 90% points. Its count includes its share of the bonds, so a formally empty shell has one too.", "Energies are from the valence-band top, and states are counted down to −12 eV, or −17 for K 3p. A shell may have gaps between its marks, so its centre is a mean and needn't be a level. Weight in a distant band can pull a mark far out, and the centre too.", "The shares of the highest filled and the lowest empty state are means over any states that are degenerate with them. Those within 0.3 eV can differ, since a flatter band nearby can outweigh that state.", "The rest of the states lies in shells that aren't named, such as most elements' outer s, or in no orbital, as between the atoms. Most metals' empty p shells aren't projected on, so their neighbours' counts and shares take in part of that weight.", "The remaining notes are on the crystal's structure and ground state.", "The gap in r²SCAN+rVV10 is typically 20 to 30% too narrow, by our tests."], "caution": "Some of these results are doubtful; see the notes after them.", "structure": {"cell": {"a": 7.669, "b": 12.686, "c": 6.531}, "sites": [["K", "4e", 0, 0, 0.2439], ["C", "4g", 0.1692, 0.2474, 0], ["C", "4g", 0.3637, 0.8584, 0], ["C", "4g", 0.3712, 0.2514, 0], ["O", "4g", 0.0946, 0.3349, 0], ["O", "4g", 0.0991, 0.1584, 0], ["O", "4g", 0.2171, 0.5381, 0], ["O", "4g", 0.3048, 0.9493, 0], ["O", "4g", 0.4446, 0.3375, 0], ["N", "4g", 0.2629, 0.7731, 0], ["N", "4g", 0.4547, 0.1573, 0], ["H", "4g", 0.1111, 0.5799, 0], ["H", "4g", 0.1315, 0.785, 0], ["H", "4g", 0.1795, 0.4642, 0], ["H", "4g", 0.3165, 0.7001, 0], ["H", "4g", 0.3831, 0.0889, 0]], "relaxed_in": "r²SCAN+rVV10", "starting_structure": "a measured one from the Crystallography Open Database"}, "values": {"filled_shells": {"K 3p": {"electrons_per_atom": 6.0, "centre_eV": -11.14, "lower_mark_eV": -11.6, "upper_mark_eV": -10.8}, "C 2p": {"electrons_per_atom": 1.8, "centre_eV": -6.11, "lower_mark_eV": -10.1, "upper_mark_eV": -3.2}, "O 2p": {"electrons_per_atom": 4.8, "centre_eV": -2.96, "lower_mark_eV": -6.8, "upper_mark_eV": -0.5}, "N 2p": {"electrons_per_atom": 4.0, "centre_eV": -5.29, "lower_mark_eV": -9.8, "upper_mark_eV": -0.8}, "H 1s": {"electrons_per_atom": 0.4, "centre_eV": -7.3, "lower_mark_eV": -9.5, "upper_mark_eV": -4.4}}, "shares_within_0.3_eV_of_the_valence_band_top_percent": {"O 2p": 80, "C 2p": 7, "N 2p": 6, "H 1s": 1, "the rest": 6}, "shares_within_0.3_eV_of_the_conduction_band_bottom_percent": {"C 2p": 49, "O 2p": 38, "N 2p": 8, "the rest": 5}, "shares_of_the_highest_filled_state_percent": {"O 2p": 80, "N 2p": 7, "C 2p": 7, "the rest": 5}, "shares_of_the_lowest_empty_state_percent": {"C 2p": 50, "O 2p": 39, "N 2p": 6, "the rest": 5}}, "ground_state": {"method": "r²SCAN+rVV10", "program": "our DFT code", "energy_above_hull_meV_per_atom": 56, "magnetic_order": "none"}, "notes_on_the_results": {"notes": ["What a shell has below the lowest energy that is counted, as in the 2s bands of N, O and F, is left out, so its count can be short. That limit may run through a band here, so the marks and centres of C 2p may depend on it.", "The highest energy at which K 3p holds most of the states is −10.78 eV, and the next band begins 0.95 eV above that.", "The remaining notes are on the crystal's structure and ground state.", "Its volume ends 7% smaller than in the measured structure from which it began."]}, "run_times": {"this_property": ["Our DFT code, r²SCAN+rVV10 single point with density of states (64 atoms, 48 k-points, 360-point k-mesh for the density of states): 99 s on 16 vCPUs (AMD EPYC)."]}}